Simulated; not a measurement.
{"formula": "SrRuTaO6", "space_group": "P312", "property": "infrared spectrum", "method": {"name": "r²SCAN, from the harmonic vibrations at Γ and the Born charges, with those charges from Berry phases, and with the electronic permittivity in HSE06", "program": "dft", "known_error": "In our tests of r²SCAN on 200 measured infrared and Raman lines of 41 crystals, half of the frequencies were within 1.6% and nine in ten within 7%, soft ones worst, but no intensity was compared with a measurement; none of those tests was on a magnet."}, "notes": ["In our tests HSE06's electronic permittivity was 5% below the measured one in MnO, and 7 to 25% below PBEsol+U's in four oxides.", "By symmetry, the optical modes are 3A1, seen in Raman spectra alone; 5A2, seen in infrared spectra alone; and 8E, seen in both Raman and infrared spectra.", "Only a few kinds of bond are examined in naming a mode's motion, so it may also stretch others.", "The magnetic order has less symmetry than the atoms, and the modes are averaged over its domains, so any splitting that it causes is left out.", "The lines are at their harmonic, transverse frequencies. Stability away from Γ wasn't calculated. Intensities are areas, averaged over directions and for a mole of the formula as it's written. A relative one has the largest as 100, and is null where symmetry forbids the line. Brackets give the direction of the field that is absorbed. Only the main shares of the kinetic energy are given.", "The values leave out spin–orbit coupling.", "The remaining notes are on the crystal's structure and ground state.", "The magnetic orders were compared without spin–orbit coupling, which is strong on Ru, and can change which is lowest.", "r²SCAN can choose the wrong magnetic order, or give one to a crystal that really has none."], "caution": "The crystal's structure or ground state is in some doubt; see the notes after the results.", "values": {"infrared_active_lines": 13, "strongest_line_cm-1": 418, "its_intensity_km_per_mol": 6498, "total_intensity_km_per_mol": 10755, "highest_polar_longitudinal_frequency_cm-1": 723, "lines": [{"frequency_cm-1": 55, "symmetry": "A2 (∥ c)", "relative_intensity": 0, "raman_active": false, "kinetic_energy": "Ta 46%, Ru 44%"}, {"frequency_cm-1": 124, "symmetry": "E (⊥ c)", "relative_intensity": 2, "raman_active": true, "kinetic_energy": "Sr 81%"}, {"frequency_cm-1": 136, "symmetry": "A2 (∥ c)", "relative_intensity": 2, "raman_active": false, "kinetic_energy": "Sr 68%, O 24%"}, {"frequency_cm-1": 191, "symmetry": "E (⊥ c)", "relative_intensity": 8, "raman_active": true, "kinetic_energy": "O 77%, Ta 15%"}, {"frequency_cm-1": 235, "symmetry": "E (⊥ c)", "relative_intensity": 27, "raman_active": true, "kinetic_energy": "O 66%, Ta 29%"}, {"frequency_cm-1": 246, "symmetry": "A2 (∥ c)", "relative_intensity": 0, "raman_active": false, "kinetic_energy": "O 71%"}, {"frequency_cm-1": 286, "symmetry": "A1", "relative_intensity": null, "raman_active": true, "kinetic_energy": "O 100%"}, {"frequency_cm-1": 317, "symmetry": "E (⊥ c)", "relative_intensity": 9, "raman_active": true, "kinetic_energy": "O 55%, Ru 42%"}, {"frequency_cm-1": 418, "symmetry": "E (⊥ c)", "relative_intensity": 100, "raman_active": true, "kinetic_energy": "O 86%", "motion": "stretches Ru–O and Ta–O"}, {"frequency_cm-1": 461, "symmetry": "A2 (∥ c)", "relative_intensity": 0, "raman_active": false, "kinetic_energy": "O 99%", "motion": "stretches Ta–O"}, {"frequency_cm-1": 518, "symmetry": "E (⊥ c)", "relative_intensity": 2, "raman_active": true, "kinetic_energy": "O 98%", "motion": "stretches Ru–O"}, {"frequency_cm-1": 537, "symmetry": "E (⊥ c)", "relative_intensity": 0, "raman_active": true, "kinetic_energy": "O 100%", "motion": "stretches Ta–O"}, {"frequency_cm-1": 569, "symmetry": "A2 (∥ c)", "relative_intensity": 15, "raman_active": false, "kinetic_energy": "O 75%, Ru 19%", "motion": "stretches Ru–O"}, {"frequency_cm-1": 621, "symmetry": "E (⊥ c)", "relative_intensity": 0, "raman_active": true, "kinetic_energy": "O 94%"}, {"frequency_cm-1": 666, "symmetry": "A1", "relative_intensity": null, "raman_active": true, "kinetic_energy": "O 100%", "motion": "stretches Ru–O"}, {"frequency_cm-1": 734, "symmetry": "A1", "relative_intensity": null, "raman_active": true, "kinetic_energy": "O 100%", "motion": "stretches Ta–O"}]}, "structure": {"cell": {"a": 5.239, "c": 5.355}, "sites": [["Sr", "1a", 0, 0, 0], ["Ru", "1d", "1/3", "2/3", 0.5], ["Ta", "1f", "2/3", "1/3", 0.5], ["O", "6l", 0.0046, 0.3794, 0.297]], "relaxed_in": "r²SCAN", "starting_structure": "a calculated one from the Alexandria database"}, "ground_state": {"method": "r²SCAN", "program": "dft", "energy_above_hull_meV_per_atom": 51, "magnetic_order": "antiferromagnetic"}, "notes_on_the_results": {"notes": ["The Born charges, as means over directions and each element's atoms, are 2.85 for Sr, 5.40 for Ru, 6.38 for Ta and −2.44 for O. A line's dipole needn't follow from the mean Born charges, since their principal values run from 2.88 to 6.66 for Ru, from 2.43 to 8.35 for Ta and from −4.32 to −0.87 for O.", "The remaining notes are on the crystal's structure and ground state.", "A non-collinear magnetic order, of which none was calculated, is likely to be lower.", "Without a U, the gap in r²SCAN of a compound with moments on an open d shell can be several times too narrow."]}, "run_times": {"this_property": ["r²SCAN finite-difference Γ-point phonons with their ground state (18 atoms, 72 k-points, spin-polarised): 5.2 min on 16 vCPUs (Intel Xeon).", "r²SCAN single point with Berry-phase polarisation, 28 runs (18 atoms, 96 k-points, spin-polarised): 11 to 47 s each on 16 vCPUs, summing to 12 min.", "HSE06 single point (18 atoms, 24 k-points, spin-polarised): 51 s on 16 vCPUs (Intel Xeon).", "HSE06 DFPT permittivity and Born charges with their ground state (18 atoms, 24 k-points, further k-points of its own for the field's response, spin-polarised): 2.2 min on 32 vCPUs (AMD EPYC).", "Together these used 5.9 vCPU-hours."]}}